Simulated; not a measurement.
{"formula": "YRu3B2", "space_group": "P6/mmm", "property": "optical response and colour of a metal", "method": {"name": "r²SCAN", "program": "dft", "known_error": "In our tests on 21 metals, its reflectance near 633 nm missed the measured one by 4 percentage points in the median, but by 19 to 28 in copper, TiN and AuAl₂, and in an earlier test by 38 in VN."}, "notes": ["The spectrum is that of independent particles, without local fields or spin–orbit coupling. The free electrons' damping isn't calculated, but taken as 0.1 eV. The transitions between bands are smeared by 0.1 eV, and their lifetimes, which would smooth peaks and dips, are left out.", "A reflectance is a flat surface's at normal incidence, and the colour is that of its mirror reflection in daylight. They and ε are means over polarisations. The film is free-standing and has that mean ε, and the sunlight is AM1.5G. The sphere is far smaller than the wavelength, and a value for a range is a mean over photon energy. The dip is the lowest clear local minimum from 390 to 750 nm, and its place is only rough.", "The lowest plasmon is taken as the first energy at which ε₁ rises through zero with an ε₂ under 2, or under 5 if that zero is sharp. The strongest peak of energy loss can lie far higher. Over 8 eV ε₁ often grazes zero, so the plasmon can be many eV wide, and another zero could have counted. Its energy hasn't been tested against measurement."], "structure": {"cell": {"a": 5.48, "c": 3.015}, "sites": [["Y", "1a", 0, 0, 0], ["Ru", "3g", 0.5, 0, 0.5], ["B", "2c", "1/3", "2/3", 0]], "relaxed_in": "r²SCAN", "starting_structure": "a measured one from the Crystallography Open Database"}, "values": {"unscreened_plasma_energy_of_free_electrons_eV": 4.52, "least_unscreened_plasma_energy_over_polarisations_eV": 3.89, "polarisation_of_plasmon_and_onset": "along c", "lowest_plasmon_eV": 12.26, "interband_onset_eV": null, "reflectance_percent": {"450 nm": 45, "550 nm": 42, "633 nm": 60, "650 nm": 63}, "permittivity_at_633_nm": {"ε1": -4.0, "ε2": 15}, "dip_in_reflectance": {"wavelength_nm": 520, "reflectance_percent": 42}, "interband_ε2": {"0.5 eV": 57, "0.75 eV": 46, "1 eV": 52, "1.25 eV": 46, "1.5 eV": 19, "2 eV": 14, "3 eV": 16, "5 eV": 7.9}, "plasmonic_quality_−ε1/ε2_at_633_nm": 0.28, "colour_CIELAB": {"L*": 73, "a*": 11, "b*": 1, "C*": 11}, "sunlight_absorbed_by_an_opaque_piece_percent": 39, "daylight_through_a_10_nm_film_percent": 34, "width_of_hyperbolic_range_eV": 0.0, "absorption_of_a_small_sphere_in_water_um2_per_um3": {"400 to 700 nm": 17, "700 to 1350 nm": 4.6}, "mean_interband_ε2_from_800_to_2500_nm": 43}, "ground_state": {"method": "r²SCAN", "program": "dft", "energy_above_hull_meV_per_atom": 9, "magnetic_order": "none"}, "notes_on_the_results": {"notes": ["The free electrons' plasma energy is 4.52 eV (3.9 across c and 5.6 along c). The plasmon is given for light polarised along c, where the crystal conducts best. That polarisation's ε₁ first rises through zero at 1.51 eV, but with an ε₂ of 7.4 that is too damped to count as a plasmon. The lowest zero that is sharp, or has little loss, is the plasmon at 12.26 eV.", "Up to 8 eV, the mean ε₂ of the transitions between bands has a local peak of 16 at 3.0 eV. For light polarised along c, the ε₂ of the transitions between bands is already over 1 at 0.3 eV, the lowest energy that is looked at, so no onset is given. A clear window, in which it stays under 1 just above the plasmon, is looked for only where the plasmon lies under 5 eV.", "At 633 nm, by axis, ε is −6.2 + 7.9i across c and 0.29 + 28i along c.", "Between 0.5 and 5 eV, a small sphere of it in water absorbs with its most prominent peak at 2.06 eV, where its cross-section for each volume is 22 μm² per μm³ and ε is −2.9 + 7.6i for the polarisation that absorbs most. By 5 eV that cross-section has risen further, to 60. The sphere's plasmon needs ε₁ near −3.5 and a small ε₂.", "From 6.34 eV to 8 eV, the highest that is looked at, ε₁ is negative for one polarisation and positive for another, and that is the widest of several such stretches. But to count as hyperbolic it has to be larger in size than ε₂ in both, and no such range is 0.05 eV wide. Within that stretch it comes nearest at 7.52 eV, where ε is 1.4 + 6.0i across c and −2.7 + 8.4i along c."]}, "run_times": {"this_property": ["r²SCAN single point with independent-particle optics (6 atoms, 896 k-points, 46 empty bands): 10 min on 4 vCPUs (AMD EPYC)."]}}